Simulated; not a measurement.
{"formula": "CaSc2Se4", "space_group": "Cmcm", "property": "effective masses", "method": {"name": "r²SCAN without spin–orbit coupling or phonons, as the bare bands' conductivity masses, averaged over each edge's carriers at 300 K", "program": "The DFT code and BoltzTraP2 26.3.1", "known_error": "In our tests against HSE06 with spin–orbit coupling, r²SCAN's mean masses were 8% off for the electrons of 12 semiconductors and 13% off for the holes of nine, which were mostly too light."}, "notes": ["A carrier's mass is the harmonic mean over directions.", "The distance to the next band is the least at one k-point, among the states within 0.1 eV of the edge.", "Coordinates of k are in the reciprocal axes of the conventional cell."], "caution": "The crystal's structure or ground state is in some doubt; see the notes after the results.", "values": {"electron_mass_mₑ": 0.64, "electron_masses_by_direction_mₑ": {"along a": 0.33, "along b": 0.99, "along c": 1.6}, "electron_density_of_states_mass_mₑ": 0.78, "effective_density_of_conduction_states_at_300_K_per_cm3": 1.7e+19, "conduction_bottom_at": "zone-boundary point k = (0, 1, 0)", "distance_to_the_next_conduction_band_eV": 0.06, "hole_mass_mₑ": 0.63, "hole_masses_by_direction_mₑ": {"along c": 0.32, "along b": 0.93, "along a": 1.8}, "hole_density_of_states_mass_mₑ": 0.72, "effective_density_of_valence_states_at_300_K_per_cm3": 1.5e+19, "valence_top_at": "Γ", "distance_to_the_next_valence_band_eV": 0.09}, "structure": {"cell": {"a": 3.895, "b": 12.786, "c": 13.386}, "sites": [["Ca", "4c", 0, 0.1127, 0.25], ["Sc", "8f", 0, 0.3657, 0.0688], ["Se", "4a", 0, 0, 0], ["Se", "4c", 0, 0.4468, 0.25], ["Se", "8f", 0, 0.2714, 0.6144]], "relaxed_in": "r²SCAN", "starting_structure": "a calculated one from the Alexandria database"}, "ground_state": {"method": "r²SCAN", "program": "dft", "energy_above_hull_meV_per_atom": 26, "magnetic_order": "none"}, "notes_on_the_results": {"notes": ["The remaining notes are on the crystal's structure and ground state.", "Another structure of this formula, one built by analogy with a form of CaSc₂S₄, in space group Pnma, lies 12 meV per atom below the crystal.", "At its size, the gap in r²SCAN is typically 20 to 40% too narrow, by our tests, and can be under half the real one."]}, "run_times": {"this_property": ["r²SCAN single point with band energies, 6 runs (14 atoms, 80 k-points): from 10 s (bands at 48 k-points) to 31 s (bands at 320 k-points) on 16 vCPUs (AMD EPYC), summing to 2.0 min.", "BoltzTraP2, band interpolation and Boltzmann transport (14 atoms, 6 bands, 436 irreducible k-points): 24 s on 4 vCPUs (AMD EPYC).", "Together these used 33 vCPU-minutes."]}}